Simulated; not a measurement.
{"property": "adsorption energy beyond DFT", "adsorbate": "CH4", "adsorbate_name": "methane", "adsorbate_formula": "CH4", "surface": "α-quartz SiO₂(0001) with 9.7 geminal silanols per nm²", "series": ["Adsorption of the hydrides of C, N, O and F on α-quartz SiO₂(0001) with 9.7 geminal silanols per nm², changing the element", "Adsorption of the fluoromethanes on α-quartz SiO₂(0001) with 9.7 geminal silanols per nm², changing the number of F", "Adsorption of CHx on α-quartz SiO₂(0001) with 9.7 geminal silanols per nm², changing the number of H", "Adsorption of compounds of C on α-quartz SiO₂(0001) with 9.7 geminal silanols per nm², changing the ligands", "Adsorption of the compounds MH4 on α-quartz SiO₂(0001) with 9.7 geminal silanols per nm², changing the central atom M", "Adsorption of CH4 on hydroxylated SiO₂, changing its form and face", "Adsorption of CH4 on α-quartz SiO₂(0001), changing how the surface is ended"], "definition": "The energy of the slab with one adsorbate, less those of the relaxed clean slab and the free adsorbate, so that a negative one means binding. It has no zero-point, thermal or spin–orbit term.", "slab": "The slab was cut from the bulk crystal, with five planes of Si. Its lowest layers are held at the bulk's places, and their cut bonds are capped with OH. Its top was annealed with the learned potential PET-MAD-S 1.6, and r²SCAN+rVV10 then chose among several forms. Its cell has 35 Si, 84 O and 28 H, and one adsorbate on one side, which is 0.70 per nm².", "structures": "A value beyond DFT is from single points in our DFT code on r²SCAN+rVV10's lattice and structures, and not at its own minimum. The structure with the adsorbate is the lowest found in which it stays whole, from poses that learned potentials proposed. No atom of it is within bonding distance of the surface, and it has no ordinary hydrogen bond.", "methods": {"RPA": "Exact exchange and the RPA's correlation on PBEsol's orbitals, with PAW, cutoffs of 570 eV for the orbitals and 200 eV for the response, and our DFT code's own corrections for that cutoff and for the mesh. It takes the whole slab, without spin, in a cell 22 Å high, with the Γ point, and the free adsorbate in a box. rSE adds renormalised single excitations.", "CCSD(T)-corrected": "The slab's value in RPA+rSE, plus CCSD(T)'s less RPA+rSE's on the slab's atoms that lie round the adsorbate, which are cut alike from the clean slab. With H on their 11 cut bonds they make a cluster of 4 separate pieces, H8O10Si3, 2 × H4OSi and H2O. CCSD(T) is MP2, extrapolated from triple- and quadruple-zeta sets with half of the counterpoise correction, plus its difference from MP2 in the smaller set, with frozen cores, frozen natural orbitals and a tolerance of 1 meV. The sets are correlation-consistent, with diffuse functions on O. The cluster's RPA is extrapolated like its MP2, and its functionals take the larger set.", "the functionals": "Plane-wave PAW DFT in our DFT code, with a dipole correction and Gaussian smearing of 0.01 eV, extrapolated to none. r²SCAN+rVV10 relaxed the slabs at a cutoff of 570 eV with the Γ point. rev-vdW-DF2, RPBE-D3, HSE06-D3 and ωB97M-V are self-consistent single points on those structures, at 510 eV (570 for ωB97M-V). D3 is the dftd3 library's, with zero damping for RPBE and Becke–Johnson damping for HSE06. VASP 6.6.1 repeated the main single points at 600 eV, from two starts of the spins and with a free moment. The free adsorbate is in a box, at Γ. Our DFT code's cutoffs are the middle of a smooth edge, and its single points have its search for lower electronic states. The slab's runs have no spin, and that with the adsorbate was tested for a magnetic state."}, "known_errors": {"beyond DFT": "Against 14 measured energies of small molecules on hydroxylated silica, CCSD(T)-corrected erred by 0.43 eV (79%) on average, nearly all by binding too strongly, which missed our marks; r²SCAN+rVV10 erred by 0.51 eV (95%) in the same cases. All but one set a powder against the best site of one patch of glass, which is a hollow or a strained Si. In tests of convergence alone, a finer mesh or a higher response cutoff moved the RPA by 0.01 eV (1%) on average. A larger cluster moved the corrected value by 0.01 eV (1%). It also keeps the difference between RPA+rSE in plane waves and in Gaussians, which was 0.02 eV (2%) on average and 0.09 eV at most.", "the functionals": "Against 14 measured energies of small molecules on hydroxylated silica, r²SCAN+rVV10 failed our check. It missed them by 0.51 eV on average (95% of their mean), mostly binding too strongly, and changes between like cases by 0.30 eV (326%). The other methods' errors in the energies were 83% in rev-vdW-DF2, 78% in RPBE-D3, 101% in HSE06-D3 and 93% in ωB97M-V. All but one of those cases set a powder against the best site of a small patch of glass, which has deep hollows and strained Si. They leave out additions across a Si–O bond, by a rule made after the first results. On quartz, the one crystal, r²SCAN+rVV10's error was 5%. In 76 adsorptions of molecules on silicon and, less often, its oxide and nitride, mostly weak ones, the mean differences from our values corrected to CCSD(T) were 8% (0.05 eV) for r²SCAN+rVV10, 10% for rev-vdW-DF2, 12% for ωB97M-V, 15% for RPBE-D3 and 17% for HSE06-D3. In 70 random cases, two searches that were at least as thorough as this one differed by over 0.05 eV in five (by up to 1.2 eV, or about 50%), and in a sixth only one of them found a minimum with the molecule whole. So a lower structure is missed in a few per cent or more. In 25 cases, 1.3 to 2 times the area moved the energy by 0.02 eV on average (1%), and 0.19 at most. In 27 cases on nine crystalline faces, a slab half as thick again moved it by 0.01 eV on average (1%) and 0.08 at most, but on rutile TiO₂(110) the thickness moved it by up to 0.3 eV (12%)."}, "adsorption_energy_eV": {"CCSD(T)-corrected": -0.11, "RPA+rSE": -0.13, "RPA": -0.08, "r²SCAN+rVV10": -0.16, "rev-vdW-DF2": -0.11, "RPBE-D3": -0.14, "HSE06-D3": -0.13, "ωB97M-V": -0.15}, "agreement": "All the methods agree on the sign.", "parts_of_RPA+rSE_eV": {"without_correlation": 0.2, "RPA_correlation": -0.28, "single_excitations": -0.05}, "the_cluster": {"adsorption_energy_on_it_alone_eV": {"r²SCAN+rVV10": -0.14, "ωB97M-V": -0.12, "Hartree–Fock": 0.12, "MP2": -0.09, "RPA": -0.07, "RPA+rSE": -0.12, "CCSD(T)": -0.1}, "the_slab's_CCSD(T)_value_with_r²SCAN+rVV10_in_place_of_RPA+rSE_eV": -0.13, "whole_counterpoise_correction_of_extrapolated_MP2_eV": 0.006, "largest_T1_diagnostic": 0.012, "structure": {"about": "In Å, with z along the outward normal. The cluster's last 11 H are its caps.", "adsorbate": ["C 0.00 0.00 0.00", "H 1.03 0.12 0.32", "H -0.06 0.17 -1.07", "H -0.63 0.73 0.51", "H -0.35 -1.01 0.23"], "cluster": ["O 0.60 -0.54 -5.99", "O -1.41 1.09 -5.55", "Si -0.11 0.40 -4.88", "O -2.72 -1.69 -4.39", "O 0.96 1.49 -4.37", "O -0.57 -0.43 -3.58", "O 3.12 2.76 -3.57", "Si -1.82 -1.34 -3.09", "Si -2.73 3.44 -3.08", "Si 2.79 -2.92 -3.08", "Si 1.88 1.86 -3.08", "O -2.74 -0.44 -2.08", "O 1.88 -2.02 -2.07", "O 0.96 2.76 -2.07", "O 5.54 1.16 -2.08", "H -3.70 -0.63 -2.10", "H 0.92 -2.21 -2.06", "H 0.01 2.56 -2.06", "H 4.59 0.96 -2.09", "O -1.08 -2.59 -2.38", "O -1.99 2.20 -2.37", "O 2.63 0.61 -2.38", "H -1.49 -3.46 -2.19", "H -2.40 1.33 -2.18", "H 2.21 -0.25 -2.17", "H 1.46 -0.66 -6.40", "H -2.09 0.94 -6.21", "H -3.36 -2.34 -4.68", "H 3.39 3.26 -4.35", "H -3.56 3.12 -4.27", "H -1.58 4.28 -3.53", "H -3.57 4.26 -2.17", "H 1.95 -3.25 -4.27", "H 3.94 -2.09 -3.53", "H 3.47 -4.07 -2.43", "H 6.08 0.63 -2.67"]}}, "run_times": ["r²SCAN+rVV10 and ωB97M-V on capped clusters or the free adsorbate, in a quadruple-zeta basis, in our DFT code (41 atoms): 12 s on one H200.", "r²SCAN+rVV10 and ωB97M-V on capped clusters or the free adsorbate, in a quadruple-zeta basis, in our DFT code (5 atoms): 3 s on 16 vCPUs (AMD EPYC).", "MP2 on capped clusters or the adsorbate, in triple- and quadruple-zeta bases, in our DFT code (36 atoms): 109 s on one H200.", "MP2 on capped clusters or the adsorbate, in triple- and quadruple-zeta bases, in our DFT code (5 atoms): 3 s on 16 vCPUs (AMD EPYC).", "the RPA on PBEsol's orbitals, for capped clusters or the adsorbate, in triple- and quadruple-zeta bases, in our DFT code (36 atoms): 105 s on one H200.", "the RPA on PBEsol's orbitals, for capped clusters or the adsorbate, in triple- and quadruple-zeta bases, in our DFT code (5 atoms): 3 s on 16 vCPUs (AMD EPYC).", "CCSD(T) on capped clusters or the free adsorbate, in a triple-zeta basis, in our DFT code (41 atoms): 30 s on one H200.", "CCSD(T) on capped clusters or the free adsorbate, in a triple-zeta basis, in our DFT code (5 atoms): 3 s on 16 vCPUs (AMD EPYC).", "the RPA on PBEsol's orbitals, in our DFT code, 2 runs (147 to 152 atoms): 59 to 64 s each on one H200.", "the RPA on PBEsol's orbitals, for the free adsorbate, in our DFT code (5 atoms): 16 s on one H200."]}